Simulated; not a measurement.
{"formula": "Mg4Pd2Ag", "space_group": "R-3m", "property": "plasma frequency and Fermi velocity", "method": {"name": "r²SCAN", "program": "The DFT code and BoltzTraP2 26.3.1", "known_error": "In our tests on 28 metals, its plasma frequencies missed the measured ones by 13% in the median and were mostly too high, most of all in the magnets Fe and FeSn, at 1.7 and 2.6 times the measured."}, "notes": ["BoltzTraP2 interpolated the bands from 512 irreducible k-points. The sums over the Fermi surface are at 300 K, without spin–orbit coupling. The plasma frequency is Drude's, unscreened. All electrons are taken to have one mean free path λ, which isn't calculated. Correlations that make electrons heavier are left out."], "structure": {"cell": {"a": 4.547, "c": 21.364}, "sites": [["Mg", "6c", 0, 0, 0.1312], ["Mg", "6c", 0, 0, 0.3863], ["Pd", "6c", 0, 0, 0.2576], ["Ag", "3a", 0, 0, 0]], "relaxed_in": "r²SCAN", "starting_structure": "a calculated one from the Alexandria database"}, "values": {"plasma_frequency_eV": 6.26, "rms_fermi_velocity_1e5_m_per_s": 8.73, "resistivity_times_mean_free_path_1e-16_ohm_m2": 11.4, "lowest_plasma_frequency_eV": 5.95, "highest_plasma_frequency_eV": 6.41, "resistivity_times_mean_free_path_along_best_axis_1e-16_ohm_m2": 11.1, "resistivity_times_mean_free_path_along_worst_axis_1e-16_ohm_m2": 12.0}, "ground_state": {"method": "r²SCAN", "program": "dft", "energy_above_hull_meV_per_atom": 38, "magnetic_order": "none"}, "notes_on_the_results": {"notes": ["The plasma frequency is 6.41 eV in the ab plane and 5.95 along c, with a root mean square of 6.26. On their own k-mesh, these sums have 0.36 states per eV and atom at the Fermi level.", "The resistivity times λ is 11.1 × 10⁻¹⁶ Ω m² in the ab plane and 12.0 along c, with a harmonic mean of 11.4."]}, "run_times": {"this_property": ["r²SCAN single point with band energies, 2 runs (7 atoms, 392 k-points): 13 s (bands at 80 k-points) and 18 s (bands at 169 k-points) on 4 vCPUs (AMD EPYC).", "r²SCAN single point with band energies, 3 runs (7 atoms, 392 k-points): from 10 s (bands at 512 k-points) to 12 s (bands at 320 k-points) on 16 vCPUs (AMD EPYC), summing to 33 s.", "BoltzTraP2, band interpolation and Boltzmann transport, 3 runs (7 atoms, 5 bands): from 12 s (512 irreducible k-points) to 13 s (169 irreducible k-points) on 4 vCPUs (Intel Xeon), summing to 38 s.", "Together these used 13 vCPU-minutes."]}}